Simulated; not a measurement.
{"property": "migration barrier of a dopant or an impurity", "host": "ZrSiO4", "host_structure": "zircon-type", "guest": "Mg", "defect": "interstitial Mg", "charge": 2, "unpaired_electrons": 0, "choice_of_charge": "Only this charge was tried. It needn't be the stable one at a given Fermi level.", "definition": "The highest point of the lowest path that was found on which the guest can travel without end in at least one direction, counted from the defect's lowest form (a form is a relaxed local minimum), at a fixed charge and spin. As for diffusion in equilibrium, the path needn't pass through that form, though a guest that starts there has to get out of it first. The guest may take a host atom's site while that atom stays beside it (within 3.3 Å for the lowest form, unless the path has a lower one, and about 4.7 Å on the way, or 0.3 Å more in the larger cell). It leaves out the energy to form the defect, and any trapping at others.", "method": "Plane-wave PAW DFT in our DFT code, on the host's r²SCAN lattice, with the supercell fixed and all atoms free. Forms were relaxed from many starts and joined by climbing-image elastic bands, in r²SCAN at 420 eV, in 96 sites with one mean-value k-point. The search then went on from its low forms and hops in 324 sites with the Γ point. In all it took 59 relaxations and 27 bands in r²SCAN. r²SCAN's barrier is from single points on the deciding structures, at 520 eV with one mean-value k-point. HSE06's adds to each of those the change from r²SCAN to HSE06 in the 96-site cell, where both relaxed the forms and the bands. HSE06 had no search of its own. The barrier has no spin polarisation. Single points at 420 eV, with the searches' k-points, then tested the lowest form and the highest saddle against r²SCAN's triplet and, if that lay under 2.5 eV above, against a start with opposite spins. Warnings about magnetism can come from those. A charged cell has a uniform background, and no correction, which would nearly cancel in a barrier. There is no zero-point, thermal, spin–orbit or added dispersion term.", "known_errors": "Against measured barriers of interstitials, r²SCAN missed 13 in covalent semiconductors, mostly silicon, by 0.11 eV on average (at worst 0.75 too low); 5 of H, Li and He in TiO₂, SnO₂ and In₂O₃ by 0.42 eV on average (at worst 1.15 too low); and 10 loosely measured ones, most in nitrides, by 0.43 eV on average (at worst 1.15 too low). HSE06 did about as well. None was of a halogen or in HfO₂, ZrO₂ or Al₂O₃, and a measured barrier can include trapping or be along a harder direction. The search can miss a lower form or path. A second one, with other random starts and twice the effort, moved 3 of 97 barriers by over 0.1 eV. VASP, on the same structures, came within 0.02 eV of 18 r²SCAN barriers of closed-shell defects in hosts with a gap, on average, and 0.11 at worst.", "migration_barrier_eV": {"r2SCAN": 0.33, "HSE06": 0.31}, "r2SCAN_barrier_is_for_travel": "along [0 0 1]", "directions": {"about": "These are r²SCAN's as relaxed, and those by extent count from form A. Directions and planes are in the conventional cell, and stand for their equivalents, which together may span more dimensions than one path does. All but the lowest had a lighter search, and so are upper bounds.", "r2SCAN_barriers_by_extent_of_travel_eV": {"along [0 0 1]": 0.33, "in all three dimensions": 2.13}}, "path": {"about": "Structures and energies here are r²SCAN's as relaxed, before the final single points, and energies count from form A. A letter stands for all of a form's copies by symmetry, and a hop may be taken either way. Up to five of the lowest forms are listed, with those on the path. Other atoms than those named may lie well off their sites.", "forms": {"A": {"r2SCAN_energy_eV": 0.0, "is": "Mg between the sites. Nearest to the guest are 6 O at 1.91 to 2.12 Å."}}, "hops": [{"hop": 1, "between": ["A", "A"], "largest_moves": "Mg by 1.5 Å", "r2SCAN_energies_along_it_eV": [0.0, 0.18, 0.33, 0.18, 0.0], "is_the_highest": true}], "a_sequence_of_hops_that_repeats": [1], "at_the_highest_saddle": "Nearest to the guest are 4 O at 1.89 to 1.93 Å."}, "r2SCAN_as_relaxed_by_sites_in_the_supercell_eV": {"96": 0.34, "324": 0.34, "96, for the larger cell's form and saddle": 0.34}, "structures": {"about": "The cells are the host's r²SCAN ones. The atoms are those within 4.5 Å of the guest, in Å from it, as r²SCAN relaxed them. The saddle needn't lie beside the lowest form.", "space_group": "I4_1/amd (141)", "conventional_cell_ang": [[6.624, 0.0, 0.0], [0.0, 6.624, 0.0], [0.0, 0.0, 5.988]], "supercell_ang": [[-9.935, 9.935, 8.982], [9.935, -9.935, 8.982], [9.935, 9.935, -8.982]], "lowest_form": ["Mg 0.00 0.00 0.00", "O -1.86 -0.30 -0.31", "O 1.86 -0.30 0.31", "O -0.42 1.65 1.13", "O 0.42 1.65 -1.13", "O 0.40 -1.37 -1.57", "O -0.41 -1.37 1.57", "Si 1.81 -1.58 -0.74", "Si -1.81 -1.58 0.74", "Zr -1.83 1.95 -0.81", "Zr 1.83 1.95 0.81", "O -1.69 0.61 -2.64", "O 1.69 0.61 2.64", "Zr -1.72 -1.53 -2.28", "Zr 1.72 -1.53 2.27", "O 1.77 -2.75 0.35", "O -1.77 -2.75 -0.35", "Si -1.65 1.79 2.23", "Si 1.65 1.79 -2.23", "O -2.87 1.87 1.15", "O 2.87 1.87 -1.15", "O -1.69 0.57 3.30", "O 1.69 0.57 -3.30", "O 2.91 -1.57 -1.89", "O -2.91 -1.57 1.89", "O -1.63 3.93 -0.32", "O 1.63 3.93 0.32", "O 1.68 3.05 2.68", "O -1.68 3.05 -2.68", "O 0.43 -1.49 4.11", "O -0.43 -1.49 -4.11", "O -3.81 1.84 -1.19", "O 3.81 1.84 1.19", "Zr -1.69 -1.50 3.79", "Zr 1.69 -1.50 -3.79", "O -3.78 -1.50 -1.84", "O 3.78 -1.50 1.84", "Si 1.67 1.81 3.75", "Si -1.67 1.81 -3.75"], "highest_saddle": ["Mg 0.00 0.00 0.00", "O 1.79 -0.39 0.45", "O -0.39 1.79 -0.45", "O -0.40 -1.62 -0.97", "O -1.62 -0.40 0.97", "Si -1.75 -1.75 0.00", "O 1.61 0.50 -1.83", "O 0.50 1.61 1.83", "Zr 1.92 1.92 0.00", "Si 1.78 -1.65 1.51", "Si -1.65 1.78 -1.51", "Zr 1.83 -1.70 -1.55", "Zr -1.70 1.83 1.55", "O -1.60 0.49 -2.49", "O 0.49 -1.60 2.49", "O 1.78 -2.83 0.40", "O -2.83 1.78 -0.40", "O -2.87 -1.69 -1.12", "O -1.69 -2.87 1.12", "O 0.51 -1.60 -3.38", "O -1.60 0.51 3.38", "Zr -1.62 -1.60 -3.03", "Zr -1.60 -1.62 3.03", "Si 1.70 1.70 -2.97", "Si 1.70 1.70 2.97", "O 1.77 2.95 -1.92", "O 2.95 1.77 1.92", "O -1.63 2.96 -2.59", "O 2.96 -1.63 2.59", "O 3.88 1.72 -0.43", "O 1.72 3.88 0.43", "O 3.84 -1.59 -1.08", "O -1.59 3.84 1.08", "O 0.48 1.72 -4.03", "O 1.72 0.48 4.03"]}, "warnings_in_any_run_including_those_set_aside": {"cutoff_below_recommended": "The cutoff of 420 eV is below the recommended 500 eV.", "changed_orbitals": "An atom's p, d or f electrons moved to other orbitals or atoms between two SCF runs.", "lost_moment": "An atom or the cell lost its initial magnetic moment."}, "run_times": ["a first look at one charge, with several r²SCAN relaxations side by side, in our DFT code (97 atoms): 165 s on 16 vCPUs (AMD EPYC).", "a stretch of the search, which is many r²SCAN relaxations and elastic bands, in our DFT code, 2 runs (97 to 325 atoms): 2,091 to 2,171 s each on 16 vCPUs (AMD EPYC).", "r²SCAN single point, in our DFT code, 2 runs (97 atoms): 21 to 23 s each on 16 vCPUs (AMD EPYC).", "r²SCAN single point, at the higher cutoff and on the finer mesh, in our DFT code, 2 runs (325 atoms): 109 to 114 s each on 16 vCPUs (AMD EPYC).", "relaxations in r²SCAN and then in HSE06, in our DFT code (97 atoms): 91 s on 16 vCPUs (AMD EPYC).", "elastic bands in r²SCAN and then in HSE06, with their ends' relaxations, in our DFT code (97 atoms): 343 s on 16 vCPUs (AMD EPYC).", "HSE06 single point, in our DFT code (97 atoms): 50 s on 16 vCPUs (AMD EPYC).", "r²SCAN single points that test a closed shell against spin-polarised states, in our DFT code, 3 runs (97 to 325 atoms): 37 to 403 s each on 16 vCPUs (AMD EPYC)."]}